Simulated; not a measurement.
{"formula": "Ca5Pd2", "space_group": "C2/c", "property": "relaxed structure and formation energy", "method": {"name": "r²SCAN", "program": "dft", "known_error": "On alloys and other crystals with few anions or none in our tests, it missed measured formation enthalpies by 0.05 eV per atom and volumes by 1.5% on average. Its competing phases and elements may have used one too. Put on one zero, their energies agreed within 0.13 meV per atom in nine of ten, but about one magnetic run in fifty ended in another state."}, "notes": ["A learned potential took the relaxation's first steps, and DFT finished it. No distortion of lower symmetry was looked for, except any that an order of spins or orbitals brings, so the crystal may be unstable against one.", "The hull is built from a list of measured and predicted phases of these elements, in the same method. Most of those were relaxed by a learned potential and then loosely by DFT, which in a few left the potential's cell as it was.", "In our tests the cohesive energies of 22 transition metals missed by 0.4 eV per atom on average, and a compound carries its elements' errors in proportion.", "The states at the Fermi level are averaged over about 0.1 eV.", "A label such as Ca1 counts that element's sites, in the structure's order.", "The formation energy is relative to fcc Ca and fcc Pd (ferromagnetic in r²SCAN, unlike the real metal; the moments lower it by about 10 meV per atom)."], "values": {"formation_energy_eV_per_atom": -0.484, "energy_above_hull_meV_per_atom": 0, "cohesive_energy_eV_per_atom": 3.14, "band_gap_eV": 0.0, "states_at_fermi_level_per_eV_per_atom": 0.57, "unenhanced_sommerfeld_coefficient_mJ_per_K2_per_mol_of_atoms": 1.34, "density_g_per_cm3": 3.26, "volume_Å3_per_atom": 30.09, "magnetic_order": "none", "dimensions_of_bonding": 3, "is_polar": false, "nearest_neighbours_Å": {"Ca–Pd": 2.91}, "neighbours": {"Ca1": "4 Pd (2 at 3.04 and 2 at 3.08 Å) and 6 Ca (2 at 3.55, 2 at 3.64 and 2 at 3.79 Å)", "Ca2": "3 Pd (1 at 2.91, 1 at 2.94 and 1 at 3.56 Å, the nearest two 138° apart) and 8 Ca at 3.64 to 4.01 Å", "Ca3": "3 Pd (1 at 2.95, 1 at 3.05 and 1 at 3.19 Å) and 9 Ca at 3.55 to 3.98 Å", "Pd": "8 Ca at 2.91 to 3.56 Å"}, "lowest_mixture_of_other_formulas": [{"formula": "Ca7Pd3", "space_group": "Pnma", "share_of_atoms": 0.714, "formation_energy_eV_per_atom": -0.503, "structure_is_by_analogy": true}, {"formula": "Ca3Pd", "space_group": "Pnma", "share_of_atoms": 0.286, "formation_energy_eV_per_atom": -0.424, "structure_is_from": "the Materials Project"}], "energy_above_that_mixture_meV_per_atom": -4}, "structure": {"cell": {"a": 16.54, "b": 6.696, "c": 7.668, "beta": 97.27}, "sites": [["Ca", "4e", 0, 0.0743, 0.25], ["Ca", "8f", 0.091, 0.3943, 0.9169], ["Ca", "8f", 0.2163, 0.079, 0.3201], ["Pd", "8f", 0.1109, 0.2099, 0.5818]], "relaxed_in": "r²SCAN", "before_relaxation": {"source": "a calculated one from the Materials Project", "space_group": "C2/c", "cell": {"a": 16.532, "b": 6.677, "c": 7.715, "beta": 97.34}, "sites": [["Ca", "4e", 0, 0.0766, 0.25], ["Ca", "8f", 0.0909, 0.3918, 0.9176], ["Ca", "8f", 0.2168, 0.0801, 0.3204], ["Pd", "8f", 0.1106, 0.2085, 0.5818]]}}, "notes_on_the_results": {"notes": ["Learned potentials relaxed some other structures of this formula and put them higher, and DFT didn't calculate them. The nearest is in space group P6_3/mmc, and is estimated to lie about 95 meV per atom higher.", "The relaxed crystal is itself among the listed phases, one from the Materials Project, and the Materials Project or the COD lists a sample in its space group.", "No lower state came from starting with parallel or opposed spins."]}, "run_times": {"relaxation_and_ground_state": ["r²SCAN single point (14 atoms, 30 k-points, spin-polarised): 85 s on 4 vCPUs (Intel Xeon).", "r²SCAN single point, 11 runs (14 atoms): from 6 s (100 k-points, light settings) to 48 s (100 k-points, spin-polarised, light settings) on 16 vCPUs (AMD EPYC), summing to 4.0 min.", "r²SCAN relaxation (14 atoms, 100 k-points, 5 steps): 15 s on 16 vCPUs (AMD EPYC).", "r²SCAN single point with band energies (14 atoms, 120 k-points, bands at 172 k-points): 28 s on 16 vCPUs (AMD EPYC).", "Together these used 80 vCPU-minutes."]}}